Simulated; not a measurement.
{"formula": "MnV2O6", "space_group": "C2/m", "property": "relaxed structure and formation energy", "method": {"name": "r²SCAN+U (U = 1.7 eV on Mn and 1 eV on V)", "program": "dft", "known_error": "On oxides and halides with a U in our tests, it missed measured formation enthalpies by 0.03 eV per atom and volumes by 1% on average. Its competing phases and elements may have used any of our builds. Put on one zero, their energies agreed within 0.13 meV per atom in nine of ten, but about one magnetic run in fifty ended in another state."}, "notes": ["A learned potential took the relaxation's first steps, and DFT finished it. No distortion of lower symmetry was looked for, except any that an order of spins or orbitals brings, so the crystal may be unstable against one.", "The hull is built from a list of measured and predicted phases of these elements, in the same method. Most of those were relaxed by a learned potential and then loosely by DFT, which in a few left the potential's cell as it was.", "The energies of the metals with a U, and of O₂, F₂ and Cl₂, each have a shift that is fitted to measured formation enthalpies.", "A label such as O1 counts that element's sites, in the structure's order.", "The formation energy is relative to Mn's fitted energy, V's fitted energy and O₂'s fitted energy.", "In our tests on oxides of divalent Mn or Ni, the gap in r²SCAN with a U was mostly too narrow, by up to 1.8 eV.", "r²SCAN+U can choose the wrong magnetic order, or give one to a crystal that really has none."], "caution": "Some of these results are doubtful; see the notes after them.", "values": {"formation_energy_eV_per_atom": -2.333, "energy_above_hull_meV_per_atom": 0, "band_gap_eV": 1.29, "gap_is_direct": false, "least_direct_gap_eV": 1.44, "density_g_per_cm3": 4.13, "volume_Å3_per_atom": 11.29, "magnetic_order": "ferromagnetic", "kind_of_order_is_decided_in_this_method": false, "net_moment_μB_per_formula_unit": 5.0, "dimensions_of_bonding": 3, "is_polar": false, "nearest_neighbours_Å": {"V–O": 1.67, "Mn–O": 2.08}, "neighbours": {"Mn": "6 O (2 at 2.08 and 4 at 2.22 Å) [MnO₆ octahedron, angles 76 to 104°]", "V": "5 O (4 at 1.67 to 1.85 and 1 at 2.12 Å) [distorted VO₅ square pyramid; 1 more O at 2.52 Å]", "O1": "1 V at 1.67 Å and 1 Mn at 2.08 Å (V–O–Mn 135°)", "O2": "3 V (2 at 1.85 and 1 at 2.12 Å, the nearest two 143° apart)", "O3": "1 V at 1.68 Å and 2 Mn at 2.22 Å"}, "shortest_distances_of_other_pairs_Å": {"V–V": 3.18, "Mn–V": 3.43, "Mn–Mn": 3.51}, "lowest_mixture_of_other_formulas": [{"formula": "Mn2V2O7", "space_group": "C2/m", "share_of_atoms": 0.611, "formation_energy_eV_per_atom": -2.33}, {"formula": "V2O5", "space_group": "P4/n", "share_of_atoms": 0.389, "formation_energy_eV_per_atom": -2.296, "structure_is_from": "our own calculations"}], "energy_above_that_mixture_meV_per_atom": -16}, "measured": ["Measured at an unlisted temperature: a = 9.289 Å, b = 3.535 Å, c = 6.763 Å and β = 112.64° (Müller-Buschbaum and Kobel, Journal of Alloys and Compounds, 1991; COD 2002874). The relaxed volume is 0.9% smaller. In the measured cell, the relaxed fractional coordinates put every atom within 0.02 Å of its measured place.", "The measured magnetic order of its Mn atoms is antiferromagnetic, down to 5 K, by magnetisation measurements, on a polycrystal (Hsu et al., Crystals, 2025).", "The measured Néel temperature of its Mn atoms is 20 K, from magnetisation measurements, on a polycrystal (Hsu et al., Crystals, 2025).", "A real order can be non-collinear, or repeat over a longer distance than any of the few arrangements that are calculated.", "Measured: band gap 1.31 eV (powder, diffuse reflectance).", "Measured: formation enthalpy -477.9 kcal/mol, or -2.303 eV/atom (298 K, calorimetry).", "Measured: formation enthalpy -477.9 kcal/mol (298 K, calorimetry).", "Measured: smallest direct gap 1.44 eV (powder, diffuse reflectance).", "Measured: volume 11.39 Å³/atom (diffraction)."], "structure": {"cell": {"a": 9.326, "b": 3.505, "c": 6.743, "beta": 112.81}, "sites": [["Mn", "2a", 0, 0, 0], ["V", "4i", 0.1894, 0, 0.6487], ["O", "4i", 0.0332, 0, 0.7129], ["O", "4i", 0.3061, 0, 0.4348], ["O", "4i", 0.344, 0, 0.8838]], "relaxed_in": "r²SCAN+U (U = 1.7 eV on Mn and 1 eV on V)", "before_relaxation": {"source": "a measured one from the Crystallography Open Database", "space_group": "C2/m", "cell": {"a": 9.289, "b": 3.535, "c": 6.763, "beta": 112.64}, "sites": [["Mn", "2a", 0, 0, 0], ["V", "4i", 0.1906, 0, 0.6476], ["O", "4i", 0.0344, 0, 0.7116], ["O", "4i", 0.3061, 0, 0.436], ["O", "4i", 0.343, 0, 0.8841]]}}, "notes_on_the_results": {"notes": ["Another state ties with parallel spins, which are shown by convention.", "Through its 6 O, Mn shares edges with 2 Mn, and corners with 6 V. Through its 5 O, V shares edges with 2 V, and corners with 3 Mn and 2 V (V–O–V 143°).", "The V₂O₅ in the mixture lies 11 meV per atom below a measured form, which is in space group Pmmn (COD 2020756).", "Another structure of this formula, one from the Materials Project in space group C2/c, lies 1 meV per atom below the crystal, which counts as a tie, and its volume is about 24% larger.", "The relaxed crystal is itself among the listed phases, one from the Materials Project, and the Materials Project or the COD lists a sample in its space group.", "The magnetic order is undecided, since the lowest states are too close to rank with confidence.", "The gap depends on the order: in r²SCAN+U and on the same k-points, another state, with opposed spins and no net moment, has a gap that is 0.28 eV wider.", "Occupations of the d shells' natural orbitals, out of 1 for each spin, with U = 1.7 eV on Mn and 1 eV on V: Mn, majority 0.99 × 3, 0.96, 0.95 and minority 0.10, 0.08, 0.03 × 2, 0.02; V, majority 0.38, 0.37, 0.33, 0.32, 0.29 and minority 0.36, 0.34, 0.28, 0.27, 0.24.", "The band gap is indirect, from the zone-boundary point k = (1, 0, −0.5) to the zone-boundary point k = (0, 0, 0.5). Both edges of the gap belong to the majority spin. The least direct gap within one spin lies at a point near k = (0.54, 0.38, −0.52). Here k is in the reciprocal axes of the conventional cell."]}, "run_times": {"relaxation_and_ground_state": ["r²SCAN+U single point, 11 runs (spin-polarised): from 6 s (9 atoms, 100 k-points) to 15 s (18 atoms, 60 k-points, light settings) on 4 vCPUs (AMD EPYC), summing to 1.8 min.", "r²SCAN+U single point, 8 runs (spin-polarised): from 6 s (18 atoms, 60 k-points, light settings) to 15 s (36 atoms, 36 k-points, light settings) on 16 vCPUs (AMD EPYC), summing to 86 s.", "r²SCAN+U relaxation (9 atoms, 100 k-points, spin-polarised, 7 steps): 4 s on 16 vCPUs (AMD EPYC 9R45).", "r²SCAN+U single point with band energies, 3 runs (9 atoms, 450 k-points, spin-polarised): from 8 s (bands at 75 k-points) to 12 s (bands at 181 k-points) on 16 vCPUs (AMD EPYC), summing to 28 s.", "Together these used 39 vCPU-minutes."]}}